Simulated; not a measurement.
{"series": "A radical breaks one of a surface atom's bonds (the etchant: OH; the surface: Si(110), with one H on each top Si atom; the site: 1; the atom's end groups: (OH)₂; the atom's bonds to the solid: 2; the atom that the radical attacks: the reacting one; the earlier steps: 1 × H₂O; the kind of bond: one to the solid)", "what_changes": "the bond", "about": "These values are gathered from the members' own records, and the series may have further members that aren't given here. A pair of members is compared in the methods that have both. The methods disagree on it if two put it in opposite orders, each by more than any stated margin, and it's otherwise too close to tell if one is within that margin. Signs are counted likewise. A percentage is null where the mean size is within the margin. Agreement between methods doesn't show that they're right.", "quantities": [{"quantity": "the reaction energy, in eV", "methods_and_checks": ["Plane-wave PAW DFT on slabs in the DFT code, with no zero-point terms. A learned potential proposed the structures, r²SCAN+rVV10 converged them, and any other method is a single point on those. For five abstractions of H from silanes and germane by H or Br atoms in the gas, whose measured activation energies are 0.03 to 0.22 eV, r²SCAN+rVV10 and HSE06-D3(BJ) gave no barrier, and CCSD(T) on r²SCAN+rVV10's paths was 67% too low, so all missed our mark. The highest step of one atom's removal didn't predict the measured activation energies of eight whole etches of Si and SiO₂, and missed our mark. Three of those, all by halogens or their atoms, had a stage for which no path to a stable product was found, and the other five were off by 0.8 eV on average (about 80%). RPBE has no dispersion term, so can put a state that dispersion binds, as it does a large adsorbed molecule, far too high. The methods' agreement is therefore also counted without it."], "members": [{"member": "to *Si (a back bond)", "note": "Its own record lists a doubt. Earlier steps pressed their atoms into a tight place, and the value includes the relief of any strain there.", "r²SCAN+rVV10": -3.53, "HSE06-D3(BJ)": -3.37, "rev-vdW-DF2": -3.57, "RPBE": -3.45}, {"member": "to *SiH (a chain bond)", "note": "Its own record lists a doubt. Earlier steps pressed their atoms into a tight place, and the value includes the relief of any strain there. Its path ends as Si49–O89–Si58, with the radical bridging the two atoms whose bond has parted.", "r²SCAN+rVV10": -2.53, "HSE06-D3(BJ)": -2.35, "rev-vdW-DF2": -2.61, "RPBE": -1.83}], "agreement": {"margin": 0.03, "all methods but RPBE": {"on_each_member's_sign": {"agree": 2, "disagree": 0}, "on_each_pair's_order": {"agree": 1, "disagree": 0}}, "all methods": {"on_each_member's_sign": {"agree": 2, "disagree": 0}, "on_each_pair's_order": {"agree": 1, "disagree": 0}}, "HSE06-D3(BJ) against r²SCAN+rVV10": {"on_each_member's_sign": {"agree": 2, "disagree": 0}, "on_each_pair's_order": {"agree": 1, "disagree": 0}, "mean_difference": 0.17, "mean_absolute_difference_as_percent_of_the_mean_size": 5.6, "mean_absolute_difference_in_changes_between_members_as_percent_of_their_mean_size": 2.0}, "rev-vdW-DF2 against r²SCAN+rVV10": {"on_each_member's_sign": {"agree": 2, "disagree": 0}, "on_each_pair's_order": {"agree": 1, "disagree": 0}, "mean_difference": -0.06, "mean_absolute_difference_as_percent_of_the_mean_size": 2.0, "mean_absolute_difference_in_changes_between_members_as_percent_of_their_mean_size": 4.0}, "RPBE against r²SCAN+rVV10": {"on_each_member's_sign": {"agree": 2, "disagree": 0}, "on_each_pair's_order": {"agree": 1, "disagree": 0}, "mean_difference": 0.39, "mean_absolute_difference_as_percent_of_the_mean_size": 12.9, "mean_absolute_difference_in_changes_between_members_as_percent_of_their_mean_size": 62.0}}}]}